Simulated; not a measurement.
{"formula": "TlI", "space_group": "Pm-3m", "property": "the optical frequencies, with the atoms that move in each", "method": {"name": "lattice dynamics at Γ, starting from the crystal as relaxed in HSE06", "program": "our DFT code", "run_in": "HSE06", "as_run": ["Our DFT code calculated the vibrations at Γ by perturbation theory in HSE06, for the relaxed crystal."], "by_quantity": ["highest phonon at Γ without LO–TO splitting: HSE06; too near zero to be told from an imaginary frequency"], "in_general": "The harmonic frequencies at the zone centre of the primitive cell are calculated in the ground state's own method and magnetic order, for a metal or an insulator. They leave out the longitudinal shift, anharmonicity and the rest of the zone, so they can't show that a crystal is stable. Against 15 or more crystals' measurements, r²SCAN's and HSE06's highest frequency was typically 2 or 3% off, more if soft. Our DFT code gives the force constants, or VASP the forces on displaced atoms, from which our own scripts take them. The scripts impose the crystal's symmetry and the acoustic sum rule, and find the modes."}, "notes": ["Our DFT code calculated the vibrations at Γ by perturbation theory in HSE06, for the relaxed crystal."], "caution": "Some of these results are doubtful; see the notes after them.", "structure": {"cell": {"a": 4.261}, "sites": [["Tl", "1a", 0, 0, 0], ["I", "1b", 0.5, 0.5, 0.5]], "relaxed_in": "HSE06", "starting_structure": "a calculated one from the Materials Project"}, "values": {"lowest_optical_vibration_at_Γ_in_cm⁻¹": 17, "highest_vibration_at_Γ_without_the_longitudinal_shift_in_cm⁻¹": 17}, "notes_on_the_results": {"notes": ["Optical vibrations at Γ in cm⁻¹: 17 (×3). Its kinetic energy is 62% I and 38% Tl. In a polar crystal these are the transverse frequencies.", "The lowest frequency is too near zero to tell whether the crystal would distort, since for such a vibration a real one under 20 cm⁻¹ can't be told from an imaginary one.", "Each element's frequency in cm⁻¹, if one of its atoms moved in every primitive cell, all in step, with the other atoms held, as a root mean square over sites and directions: Tl 10 and I 13. The root mean square of all the frequencies at Γ, with the three acoustic ones as zero, is 12 cm⁻¹."], "on_the_method": {"caveats": ["The lowest frequency is too near zero to tell whether the crystal would distort, since for such a vibration a real one under 20 cm⁻¹ can't be told from an imaginary one."]}}, "run_times": {"this_calculation": ["Our DFT code, HSE06 DFPT Γ-point phonons with their ground state (2 atoms, 256 k-points): 1.9 min on 16 vCPUs (Intel Xeon)."]}}